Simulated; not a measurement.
{"series": "Si(CH3)2(N(C(CH3)(NCH3))(CH3))*, on the clean faces of conductors", "what_changes": "the face", "about": "These values are gathered from the members' own records, and the series may have further members that aren't given here. A pair of members is compared in the methods that have both. The methods disagree on it if two put it in opposite orders, each by more than any stated margin, and it's otherwise too close to tell if one is within that margin. Signs are counted likewise. A percentage is null where the mean size is within the margin. Agreement between methods doesn't show that they're right.", "quantities": [{"quantity": "the energy of 6 CH4(g) + 2 NH3(g) + SiH4(g) → Si(CH3)2(N(C(CH3)(NCH3))(CH3))* + 9.5 H2(g), in eV", "methods_and_checks": ["Plane-wave PAW DFT. rev-vdW-DF2 made the structures and vibrations, from starts that learned potentials proposed, and r²SCAN+rVV10, optB88-vdW and RPBE are single points on those structures. optB88-vdW is close kin to rev-vdW-DF2, so their agreement shows little, and RPBE has no dispersion, so it binds large fragments too weakly. A star marks what is adsorbed. Each fragment is alone in its cell on a clean face, where a film that grows is crowded and rough. Energies are electronic, with no zero-point energy unless they say so. Against 9 binding energies of H, O and small molecules on Ru, Rh and Ir, derived from measurements, the mean absolute error was 0.33 eV (29% of the mean size) in rev-vdW-DF2, 0.49 (43%) in r²SCAN+rVV10, 0.33 (29%) in optB88-vdW and 0.29 (25%) in RPBE. In rev-vdW-DF2, all of them were too strong. RPBE's error is mostly that of NH₃ and two alkanes, which it binds too weakly or not at all. In rev-vdW-DF2, 7 differences between them of over 0.2 eV (0.61 on average) were 25% off, and 100% had the right sign. So rev-vdW-DF2 missed our pass mark (0.2 eV and 25%, with differences under 50% off and 85% right in sign). Trends between faces are barely tested. No measured case had a halogen, a precursor or a large ligand, or was on Mo or a compound."], "members": [{"member": "Co(0001)", "rev-vdW-DF2": 2.57, "r²SCAN+rVV10": 2.99, "optB88-vdW": 2.46, "RPBE": 6.01}, {"member": "Cu(111)", "rev-vdW-DF2": 3.4, "r²SCAN+rVV10": 3.64, "optB88-vdW": 3.21, "RPBE": 6.53}, {"member": "Ir(111)", "rev-vdW-DF2": 1.62, "r²SCAN+rVV10": 1.74, "optB88-vdW": 1.54, "RPBE": 5.16}, {"member": "Ni(111)", "rev-vdW-DF2": 2.37, "r²SCAN+rVV10": 2.75, "optB88-vdW": 2.22, "RPBE": 5.82}, {"member": "Ru(0001)", "rev-vdW-DF2": 1.66, "r²SCAN+rVV10": 1.88, "optB88-vdW": 1.66, "RPBE": 5.42}], "agreement": {"margin": 0.05, "all methods but RPBE": {"on_each_member's_sign": {"agree": 5, "disagree": 0}, "on_each_pair's_order": {"agree": 9, "disagree": 0, "too_close_to_tell": 1}}, "all methods": {"on_each_member's_sign": {"agree": 5, "disagree": 0}, "on_each_pair's_order": {"agree": 9, "disagree": 0, "too_close_to_tell": 1}}, "r²SCAN+rVV10 against rev-vdW-DF2": {"on_each_member's_sign": {"agree": 5, "disagree": 0}, "on_each_pair's_order": {"agree": 9, "disagree": 0, "too_close_to_tell": 1}, "mean_difference": 0.276, "mean_absolute_difference_as_percent_of_the_mean_size": 11.9, "mean_absolute_difference_in_changes_between_members_as_percent_of_their_mean_size": 17.0}, "optB88-vdW against rev-vdW-DF2": {"on_each_member's_sign": {"agree": 5, "disagree": 0}, "on_each_pair's_order": {"agree": 9, "disagree": 0, "too_close_to_tell": 1}, "mean_difference": -0.106, "mean_absolute_difference_as_percent_of_the_mean_size": 4.6, "mean_absolute_difference_in_changes_between_members_as_percent_of_their_mean_size": 10.1}, "RPBE against rev-vdW-DF2": {"on_each_member's_sign": {"agree": 5, "disagree": 0}, "on_each_pair's_order": {"agree": 9, "disagree": 0, "too_close_to_tell": 1}, "mean_difference": 3.46, "mean_absolute_difference_as_percent_of_the_mean_size": 149.1, "mean_absolute_difference_in_changes_between_members_as_percent_of_their_mean_size": 30.4}}}]}